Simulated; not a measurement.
{"formula": "Nb6Si5", "space_group": "Ibam", "property": "plasma frequency and Fermi velocity", "method": {"name": "r²SCAN", "program": "The DFT code and BoltzTraP2 26.3.1", "known_error": "In our tests on 28 metals, its plasma frequencies missed the measured ones by 13% in the median and were mostly too high, most of all in the magnets Fe and FeSn, at 1.7 and 2.6 times the measured."}, "notes": ["BoltzTraP2 interpolated the bands from 1874 irreducible k-points. The sums over the Fermi surface are at 300 K, without spin–orbit coupling. The plasma frequency is Drude's, unscreened. All electrons are taken to have one mean free path λ, which isn't calculated. Correlations that make electrons heavier are left out."], "structure": {"cell": {"a": 7.928, "b": 16.785, "c": 5.195}, "sites": [["Nb", "8g", 0, 0.3098, 0.25], ["Nb", "8j", 0.1174, 0.1433, 0], ["Nb", "8j", 0.2476, 0.4366, 0], ["Si", "4a", 0, 0, 0.25], ["Si", "8j", 0.0854, 0.5626, 0], ["Si", "8j", 0.2025, 0.7863, 0]], "relaxed_in": "r²SCAN", "starting_structure": "a calculated one from the Open Quantum Materials Database"}, "values": {"plasma_frequency_eV": 2.51, "rms_fermi_velocity_1e5_m_per_s": 2.76, "resistivity_times_mean_free_path_1e-16_ohm_m2": 23.6, "lowest_plasma_frequency_eV": 2.01, "highest_plasma_frequency_eV": 2.94, "resistivity_times_mean_free_path_along_best_axis_1e-16_ohm_m2": 18.9, "resistivity_times_mean_free_path_along_worst_axis_1e-16_ohm_m2": 33.0}, "ground_state": {"method": "r²SCAN", "program": "dft", "energy_above_hull_meV_per_atom": 52, "magnetic_order": "none"}, "notes_on_the_results": {"notes": ["The plasma frequency is 2.94 eV along c, 2.50 along a and 2.01 along b, with a root mean square of 2.51. On their own k-mesh, these sums have 0.50 states per eV and atom at the Fermi level.", "The resistivity times λ is 18.9 × 10⁻¹⁶ Ω m² along c, 22.7 along a and 33.0 along b, with a harmonic mean of 23.6."]}, "run_times": {"this_property": ["r²SCAN single point with band energies, 2 runs (22 atoms, 135 k-points): 43 s (bands at 48 k-points) and 2.3 min (bands at 290 k-points) on 4 vCPUs.", "r²SCAN single point with band energies, 2 runs (22 atoms, 135 k-points): 3 s (bands at 112 k-points) and 4 s (bands at 320 k-points) on one H100 GPU.", "r²SCAN single point with band energies, 6 runs (22 atoms, 135 k-points): from 41 s (bands at 320 k-points) to 91 s (bands at 937 k-points) on 16 vCPUs, summing to 6.3 min.", "BoltzTraP2, band interpolation and Boltzmann transport, 5 runs (22 atoms, 10 bands): from 2 s (290 irreducible k-points) to 26 s (1,874 irreducible k-points) on 4 vCPUs (AMD EPYC), summing to 40 s.", "Together these used 1.9 vCPU-hours and 6 s of an H100."]}}